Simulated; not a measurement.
{"formula": "Cu2AgAu", "space_group": "P4/mmm", "property": "Bader charges", "method": {"name": "r²SCAN, with Bader's analysis of the density", "program": "our DFT code", "known_error": "In our tests on over 100 crystals, our DFT code's and VASP's mean charges of an element differed by 0.01 e in the median, and by about 0.3 e at most, in perchlorates, where our DFT code's match a calculation with all the electrons."}, "notes": ["A Bader charge is not an oxidation state: in a salt it's usually smaller, and in an alloy it also counts how the atoms share the space.", "Our own script averages the atoms' charges, and gives any maximum of the density on a bond between two like atoms of a non-metal or metalloid to those atoms.", "Electrons between the atoms, as in an electride, count as an atom's unless the density has a maximum there.", "The values leave out spin–orbit coupling."], "values": {"mean_charges_e": {"Cu": 0.25, "Ag": 0.01, "Au": -0.5}, "mean_basin_volumes_Å3": {"Cu": 11.7, "Ag": 15.6, "Au": 18.8}}, "structure": {"cell": {"a": 4.018, "c": 3.58}, "sites": [["Cu", "2e", 0, 0.5, 0.5], ["Ag", "1a", 0, 0, 0], ["Au", "1c", 0.5, 0.5, 0]], "relaxed_in": "r²SCAN", "starting_structure": "a calculated one from the Alexandria database"}, "ground_state": {"method": "r²SCAN", "program": "our DFT code", "energy_above_hull_meV_per_atom": 59, "magnetic_order": "none"}, "run_times": {"this_property": ["Our DFT code, r²SCAN single point with Bader charges (4 atoms, 3,718 k-points): 26 s on 4 vCPUs (AMD EPYC)."]}}